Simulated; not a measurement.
{"formula": "BaNbO3", "space_group": "Pm-3m", "property": "core-level binding energy in X-ray photoemission", "of": {"line": "Ba 3d5/2"}, "method": {"name": "HSE06 without the valence electrons' spin–orbit coupling, with a core electron lifted to the Fermi level on one atom in a supercell of 40 atoms, and the valence electrons relaxed (ΔSCF)", "program": "dft", "known_error": "In our tests without moments, this calculation in HSE06 put 15 measured lines of elements past Ti too low by 0.4 to 2.8 eV, and in our runs it put the 3d lines of Ba and Cs about 5 eV below estimates that add r²SCAN's shift to the metal's measured line, so only differences between one element's crystals should be set against measurements."}, "notes": ["The energies are the calculation's own, with no measured line to set their scale. In the supercell, the DFT code's search for a lower state of the electrons was off. Satellites, vibrations and surfaces are left out."], "structure": {"cell": {"a": 4.1}, "sites": [["Ba", "1a", 0, 0, 0], ["Nb", "1b", 0.5, 0.5, 0.5], ["O", "3c", 0, 0.5, 0.5]], "relaxed_in": "r²SCAN", "starting_structure": "a calculated one from the Materials Project"}, "values": {"binding_energy_from_the_fermi_level_eV": 776.4, "counted_from": "the Fermi level"}, "ground_state": {"method": "r²SCAN", "program": "dft", "energy_above_hull_meV_per_atom": 0, "magnetic_order": "none"}, "notes_on_the_results": {"notes": ["The energies include −0.08 eV, by which a finer search of the k-points moves their zero in the ground state's own functional."]}, "run_times": {"this_property": ["HSE06 single point (5 atoms, 432 k-points): 23 s on 16 vCPUs (AMD EPYC).", "HSE06 ΔSCF core-level binding energy from a ground state and a spin-polarised core-hole run (40 atoms, 54 k-points): 11 min on 16 vCPUs (AMD EPYC).", "r²SCAN single point (5 atoms, 432 k-points): 5 s on 4 vCPUs (AMD EPYC).", "r²SCAN ΔSCF core-level binding energy from a ground state and a spin-polarised core-hole run, with its SCF unconverged (40 atoms, 54 k-points): 2.6 min on 16 vCPUs (AMD EPYC).", "Together these used 3.8 vCPU-hours."]}}